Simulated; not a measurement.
{"formula": "C3H3Br2Cu2N3", "space_group": "P6_3mc", "property": "Bader charges", "method": {"name": "r²SCAN+rVV10, with Bader's analysis of the density", "program": "our DFT code", "known_error": "In our tests on over 100 crystals, our DFT code's and VASP's mean charges of an element differed by 0.01 e in the median, and by about 0.3 e at most, in perchlorates, where our DFT code's match a calculation with all the electrons."}, "notes": ["Sites are numbered by element in the order of the structure's list, and are given only where an element's atoms differ by 0.05 e or more.", "A Bader charge is not an oxidation state: in a salt it's usually smaller, and in an alloy it also counts how the atoms share the space.", "Our own script averages the atoms' charges, and gives any maximum of the density on a bond between two like atoms of a non-metal or metalloid to those atoms.", "The remaining notes are on the crystal's structure and ground state.", "r²SCAN binds monovalent Cu in halides too weakly against divalent Cu and the metal, by 0.3 to 0.5 eV for each Cu atom in our tests against measurement. So it makes the real CuCl, CuBr and CuI unstable, and halides with less Cu too stable.", "r²SCAN+rVV10 puts Cu's and Ag's filled d levels too high, so such a compound's gap is typically 0.6 to 1.1 eV too narrow, and can close."], "values": {"mean_charges_e": {"Cu": 0.65, "C": 1.16, "N": -1.32, "H": 0.14, "Br": -0.6}, "charges_of_unlike_sites_e": {"Cu1": 0.62, "Cu2": 0.67}, "mean_basin_volumes_Å3": {"Cu": 14.2, "C": 7.7, "N": 13.3, "H": 5.6, "Br": 34.5}}, "structure": {"cell": {"a": 14.071, "c": 6.31}, "sites": [["Cu", "6c", 0.0988, 0.9012, 0], ["Cu", "6c", 0.4649, 0.5351, 0.4847], ["C", "6c", 0.2416, 0.7584, 0.472], ["C", "12d", 0.1081, 0.3775, 0.238], ["N", "6c", 0.1672, 0.8328, 0.1625], ["N", "12d", 0.1424, 0.4521, 0.3929], ["H", "6c", 0.2684, 0.7316, 0.6094], ["H", "12d", 0.0267, 0.3487, 0.1738], ["Br", "6c", 0.095, 0.905, 0.622], ["Br", "6c", 0.4404, 0.5596, 0.8747]], "relaxed_in": "r²SCAN+rVV10", "starting_structure": "a measured one from the Crystallography Open Database"}, "ground_state": {"method": "r²SCAN+rVV10", "program": "our DFT code", "energy_above_hull_meV_per_atom": 186, "magnetic_order": "none"}, "run_times": {"this_property": ["Our DFT code, r²SCAN+rVV10 single point with Bader charges (78 atoms, 54 k-points): 2.4 min on 16 vCPUs (Intel Xeon)."]}}